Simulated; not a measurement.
{"fragment": "cyclo[C(CHCH)CCHCHCH]", "formula": "C7H5", "face": "Rh(211)", "about": "Part of a network of reactions for the thermal atomic layer deposition of Rh on itself. The slab was cut from the crystal at rev-vdW-DF2's lattice (a = 3.811 Å), and is 8.4 Å thick, with its lowest 50% of atoms held. It has (111) terraces three atoms wide, between (100) steps. In rev-vdW-DF2's tests of this slab with Cl, CO and an adatom, a finer k-mesh than the energies' moved an energy of adsorption by up to 0.02 eV (1.3%), a wider cell (where the site was the same) by 0.006 eV (0.4%), and more held layers by 0.03 eV (1.7%), where the percentages are of those energies' mean size. The clean slab has no moment in rev-vdW-DF2, but r²SCAN+rVV10 has a magnetic state that is 2 meV an atom lower, which isn't used.", "method": "Plane-wave PAW DFT. rev-vdW-DF2 made the structures and vibrations, from starts that learned potentials proposed, and r²SCAN+rVV10, optB88-vdW and RPBE are single points on those structures. optB88-vdW is close kin to rev-vdW-DF2, so their agreement shows little, and RPBE has no dispersion, so it binds large fragments too weakly. A star marks what is adsorbed. Each fragment is alone in its cell on a clean face, where a film that grows is crowded and rough. Energies are electronic, with no zero-point energy unless they say so. The slab is Rh72, with its lowest 36 atoms held, in a cell of 1.07 nm² by 25 Å, with a dipole correction. Its k-mesh is 2×2 shifted for structures and 3×3 for energies, which are extrapolated from a Gaussian smearing of 0.2 eV. Each energy had a search for lower electronic states. rev-vdW-DF2's also tested for a magnet, and the other methods have spin only where it found one. Free molecules and solids were relaxed in rev-vdW-DF2 too, in cells and meshes of their own, and each method has one cutoff for them and the slab. Atoms count as bonded within 1.22 times the sum of their covalent radii plus 0.1 Å, and hollows of different stacking aren't told apart. Wavenumbers are with the slab held still, so by the reduced mass the stretch of a bond to one of its atoms is too low, by up to about half where that atom is much the lighter.", "search": "The learned potential PET-MAD relaxed 112 starts, which were made by docking it at random sites. It then tried 96 changes to the lowest. Another learned potential relaxed 144 more starts. DFT relaxed 4 of the proposed structures.", "known_errors": ["Against 9 binding energies of H, O and small molecules on Ru, Rh and Ir, derived from measurements, the mean absolute error was 0.33 eV (29% of the mean size) in rev-vdW-DF2, 0.49 (43%) in r²SCAN+rVV10, 0.33 (29%) in optB88-vdW and 0.29 (25%) in RPBE. In rev-vdW-DF2, all of them were too strong. RPBE's error is mostly that of NH₃ and two alkanes, which it binds too weakly or not at all. In rev-vdW-DF2, 7 differences between them of over 0.2 eV (0.61 on average) were 25% off, and 100% had the right sign. So rev-vdW-DF2 missed our pass mark (0.2 eV and 25%, with differences under 50% off and 85% right in sign). Trends between faces are barely tested. No measured case had a halogen, a precursor or a large ligand, or was on Mo or a compound.", "A random 75 early fragments were searched again, about three times as hard and from another seed. In rev-vdW-DF2 that found a state over 0.1 eV lower (3% of a mean formation energy) in 6 of them, by at most 0.8 eV. The larger ones among them had had about 50 to 65 starts on PET-MAD, where later ones have 112."], "first_starts_that_became_something_else_on_PET-MAD": {"cyclo[C(CHC)CCHCHCH]* + H*": 2, "cyclo[C(CCH)CCHCHCH]* + H*": 1, "[CH]1[CH][C]2[CH][CH][C]2[CH]1*": 1, "cyclo[CCCHCHCH]* + C2H2*": 1, "others": 1}, "formation_energy_eV": {"reaction": "7 CH4(g) → cyclo[C(CHCH)CCHCHCH]* + 11.5 H2(g)", "rev-vdW-DF2": 6.07, "r²SCAN+rVV10": 6.69, "optB88-vdW": 6.32, "RPBE": 9.04, "range": "2.97 eV, 42% of their mean size (0.62 eV without RPBE)", "signs": "agree"}, "in_rev-vdW-DF2": {"bonded": "C to 2 Rh (×2); C to 1 Rh (×4); C to 3 Rh", "bonds_to_the_slab_Å": {"C1–Rh(s)": [2.08, 2.11], "C3–Rh(s)": [2.19], "C5–Rh(s)": [2.28], "C6–Rh(s)": [1.97, 2.4, 2.48], "C7–Rh(s)": [2.41, 2.48], "C9–Rh(s)": [2.16], "C11–Rh(s)": [2.08]}, "own_bonds_Å": {"C1–C3": 1.47, "C3–C5": 1.49, "C5–C6": 1.46, "C6–C7": 1.46, "C7–C9": 1.45, "C5–C11": 1.47, "C9–C11": 1.47}, "bader_charge_e": -0.63, "bader_charges_e": {"C1": -0.23, "C3": -0.07, "C5": -0.09, "C6": -0.18, "C7": -0.12, "C9": -0.1, "C11": -0.1}, "work_function_eV": {"clean": 5.15, "with_it": 4.51}, "d_band_centre_of_the_bonded_atoms_when_clean_eV": -1.77, "largest_move_of_a_slab_atom_Å": 0.14, "wavenumbers_cm-1": "125 183 226 263 314 327 380 413 483 498 546 587 652 728 752 772 780 834 844 889 946 1002 1016 1056 1123 1139 1182 1233 1274 1279 1312 2906 2927 3036 3049 3077", "poses_and_their_eV_above_it_on_the_structures_mesh": [["C to 2 Rh (×2); C to 1 Rh (×4); C to 3 Rh", 0.0], ["C to 2 Rh (×2); C to 1 Rh (×4); C to 3 Rh", 0.14], ["C to 2 Rh (×2); C to 1 Rh (×5)", 0.31]], "structure_Å": "C1 0.00 0.00 0.68; H2 0.88 -0.35 1.25; C3 -0.41 1.37 1.00; H4 0.12 1.85 1.85; C5 -1.85 1.73 0.92; C6 -2.38 3.04 0.56; C7 -3.75 3.13 1.07; H8 -4.23 4.08 1.31; C9 -4.07 1.89 1.75; H10 -4.77 1.84 2.59; C11 -2.90 1.00 1.66; H12 -2.65 0.30 2.46; Rh(s) 0.26 -0.03 -1.38; Rh(s) -1.14 -1.66 0.04; Rh(s) 0.58 2.48 -0.61; Rh(s) -1.88 1.69 -1.36; Rh(s) -3.96 3.40 -1.31; Rh(s) -1.48 4.29 -0.65; Rh(s) -5.40 1.58 0.07; Rh(s) -3.37 -0.16 0.01"}, "run_times": ["a search for a fragment's poses with the learned potential PET-MAD (84 atoms): 586 s on 16 vCPUs (AMD EPYC).", "relaxations with a learned potential, and not DFT (84 atoms): 25 s on one shared H100.", "rev-vdW-DF2 relaxation of a slab, 5 runs (72 to 84 atoms): 34 to 185 s each on 16 vCPUs (AMD EPYC, Intel Xeon).", "rev-vdW-DF2 single point on a slab, with a search for lower electronic states, 3 runs (72 to 84 atoms): 25 to 363 s each on 16 vCPUs (AMD EPYC).", "r²SCAN+rVV10 single point on a slab, with a search for lower electronic states, 2 runs (72 to 84 atoms): 122 to 180 s each on 16 vCPUs (AMD EPYC).", "optB88-vdW single point on a slab, with a search for lower electronic states, 2 runs (72 to 84 atoms): 38 to 186 s each on 16 vCPUs (AMD EPYC, Intel Xeon).", "RPBE single point on a slab, with a search for lower electronic states, 2 runs (72 to 84 atoms): 29 to 44 s each on 16 vCPUs (AMD EPYC).", "rev-vdW-DF2 force constants of an adsorbate by finite differences in the DFT code, 2 runs (84 atoms): 734 to 987 s each on 16 vCPUs (AMD EPYC, Intel Xeon)."]}